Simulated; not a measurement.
{"formula": "Cs2UNp2S6", "space_group": "C2/m", "property": "effective masses", "method": {"name": "r²SCAN+rVV10 without spin–orbit coupling or phonons, as the bare bands' conductivity masses, averaged over each edge's carriers at 300 K", "program": "The DFT code and BoltzTraP2 26.3.1", "known_error": "We have no test on magnets or on f bands, whose masses depend strongly on the functional."}, "notes": ["A carrier's mass is the harmonic mean over directions.", "The distance to the next band is the least at one k-point, among the states within 0.1 eV of the edge.", "The masses are averaged over magnetic domains.", "A density-of-states mass is that of one band with both spins which would hold as many carriers.", "The moments are held in their order, which a real crystal may have lost at 300 K. Another order, even of nearly the same energy, can halve or double a heavy mass.", "Values are capped at 50 mₑ. A heavier mass is only rough, and the interpolation's noise can make it far too light.", "In reality an actinide's 5f bands are much changed by spin–orbit coupling and by correlation, which are left out, so the figures for any edge that is made of them are only a rough guide.", "Coordinates of k are in the reciprocal axes of the conventional cell.", "The remaining notes are on the crystal's structure and ground state.", "A partly filled 5f shell has several states in r²SCAN, and a calculation can end in one that is up to 0.1 eV per atom above the lowest, with another gap and another ranking of the magnetic orders.", "The ground state's moments on uranium and neptunium are the spins alone, without the orbital moments that spin–orbit coupling brings. The real moments on uranium and neptunium, and their order, may be quite different, or they may vanish.", "r²SCAN puts the filled 5f levels of uranium and neptunium too high and the empty ones too low, so the real gap may be much wider than r²SCAN's.", "r²SCAN+rVV10 can choose the wrong magnetic order, or give one to a crystal that really has none."], "caution": "Some of these results are doubtful; see the notes after them.", "values": {"electron_mass_mₑ": 1.4, "electron_masses_by_direction_mₑ": {"along a": 0.82, "along b": 1.2, "normal to the ab plane": 29}, "electron_density_of_states_mass_mₑ": 2.3, "effective_density_of_conduction_states_at_300_K_per_cm3": 8.6e+19, "conduction_bottom_at": "zone-boundary point k = (0.5, 0.5, −0.5)", "distance_to_the_next_conduction_band_of_its_spin_eV": 0.41, "distance_to_the_conduction_bottom_of_the_other_spin_eV": 1.03, "hole_mass_mₑ": 1.6, "hole_masses_by_direction_mₑ": {"along b": 1.0, "along a": 1.1, "normal to the ab plane": "over 50"}, "hole_density_of_states_mass_mₑ": 1.6, "effective_density_of_valence_states_at_300_K_per_cm3": 5.3e+19, "valence_top_at": "Γ", "distance_to_the_next_valence_band_of_its_spin_eV": 0.26, "distance_to_the_valence_top_of_the_other_spin_eV": 2.2}, "structure": {"cell": {"a": 7.111, "b": 12.307, "c": 8.484, "beta": 106.33}, "sites": [["Cs", "4g", 0, 0.1683, 0], ["U", "2c", 0, 0, 0.5], ["Np", "4h", 0, 0.3337, 0.5], ["S", "4i", 0.2635, 0, 0.3209], ["S", "8j", 0.223, 0.1642, 0.6795]], "relaxed_in": "r²SCAN+rVV10", "starting_structure": "a calculated one from the Alexandria database"}, "ground_state": {"method": "r²SCAN+rVV10", "program": "dft", "energy_above_hull_meV_per_atom": 2, "magnetic_order": "ferromagnetic", "kind_of_order_is_decided_in_this_method": false}, "notes_on_the_results": {"notes": ["Holes, whose edge lies at Γ: 1.01 mₑ along b, 1.09 along a and 130 normal to the ab plane, with a harmonic mean of 1.56. Their density-of-states mass, that of one band with both spins which would hold as many carriers as all their valleys do, is 1.64 mₑ. At the edge's own wavevector, the next band of its spin lies 0.40 eV lower. Among the states within 0.1 eV of the edge, that vertical distance falls to about 0.26 eV. The other spin's edge lies about 2.20 eV lower.", "The gap of these bands, 0.27 eV, is well under HSE06's, 1.51, so their edges may be other states than the real ones, or have other shapes.", "The remaining notes are on the crystal's structure and ground state.", "The magnetic order is undecided, since an order that lay near or below parallel spins in rougher runs has no final run on this structure.", "A distortion to a lower symmetry strains the crystal by up to 0.2% and shifts atoms by up to 0.01 Å, which is averaged out in the structure that is given."]}, "run_times": {"this_property": ["r²SCAN+rVV10 single point with band energies, 5 runs (11 atoms, 140 k-points, spin-polarised): from 6.5 min (bands at 266 k-points) to 16 min (bands at 306 k-points) on 16 vCPUs, summing to 53 min.", "BoltzTraP2, band interpolation and Boltzmann transport (11 atoms, 6 bands, 618 irreducible k-points): 8 s on 4 vCPUs (AMD EPYC).", "Together these used 14 vCPU-hours."]}}